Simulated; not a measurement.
{"material": "amorphous SiO₂/largely crystalline HfO₂ with an oxide layer of B", "family": "dipole layers between amorphous silica and largely crystalline hafnia", "design": {"dopant": "B", "codopant": null, "share": 50}, "added_cations_1e14_per_cm2": {"B": 7.26}, "method": "Learned potentials made this structure. NEP89 quenched the two films, and PET-MAD relaxed them, and then, with every mass set to 25 u, melted the middle of the stack at 5000 K, held it at 3200 K for 4.5 ps, cooled it to 1400 K in 9 ps and then to 100 K, and relaxed it. r²SCAN at 500 eV (PAW, Γ point, dipole correction) then relaxed it for up to 12 steps, towards 0.12 eV/Å. Atoms tagged 0 stayed where the potentials put them, and those tagged 2 moved as one body. A threshold shift is the vacuum step of a blank, which is the same stack with a layer of HfO₂, less this stack's.", "check_against_measurements": "This method missed its check: for six elements, differences between mean shifts were 0.32 V off, where 0.25 was allowed and predicting no change gives 0.44. That supports a large change's direction, and not its size. The other quantities are unchecked. No measured shift was compared for B.", "limits": "There is no silicon channel, gate metal or fixed charge, and the layer was put at the interface by hand. The potentials have no explicit long-range electrostatics. PET-MAD's energies favour large dipoles more than r²SCAN's do, so it probably exaggerates differences between layers. The slab's free faces can set its gap.", "note": "This is one small glass. Its step scatters by about 0.8 V from glass to glass, so only the mean of many is a prediction. A state's shares are as the DFT code divides it among the atoms, and another division would give other shares.", "caution": "Some of these results are doubtful; see the notes after them.", "zero_of_the_shifts": "The blank only adds HfO₂ to HfO₂, which should shift nothing, yet its vacuum step lies 0.26 ± 0.05 V from that of the stack with no layer, for an unknown cause. So the zero of these shifts is unsure by about that much, and those from the blank were mostly more negative than the measured ones. This layer's mean shift is negative from the blank and positive from the stack with no layer, so the calculation doesn't show which way it moves a threshold.", "threshold_shift_of_all_cells_V": {"mean": -0.07, "standard_error": 0.08, "cells": 127, "mean_from_the_stack_with_no_layer": 0.189}, "r2SCAN": {"vacuum_step_hafnia_less_silica_eV": -2.361, "slab_gap_eV": 3.767, "highest_filled_state_shares": {"Si": 0.0, "O": 0.95, "Hf": 0.03, "B": 0.02}, "lowest_empty_state_shares": {"Si": 0.0, "O": 0.4, "Hf": 0.6, "B": 0.0}, "threshold_shift_V": 0.834, "largest_force_left_eV_per_angstrom": 0.108, "dopants": {"B": {"effective_coordination_number": 2.99, "oxygen_bond_angstrom": 1.372, "share_of_its_oxygens_on_Si": 0.43, "share_of_its_oxygens_on_Hf": 0.52}}, "Si_O_Si_bridges": 42, "oxygens_on_one_Si": 12, "O_O_bonds": 0}, "structure_from_the_learned_potentials": {"cell_angstrom": [10.5, 10.5, 29.0], "elements": "Si Si O O Si O Si O Si Si O O O O O O Si O O Si O O Si O O O O O Si O O O O Si O O Si Si O O Si O Si Si O O Si Si O O O O O O Si O O O O O O O Si O O Si O Si Si O O Si O O O Hf Hf O Hf Hf O Hf Hf O O O O O O Hf O O O O O O O O O Hf Hf O O O Hf Hf O O O Hf O O O O Hf O Hf O O Hf Hf O Hf Hf Hf Hf O O O O O Hf O Hf O O O O O Hf O O O Hf B B O O O O O B B B B O B O O O O O B O", "tags": "10101111000111100010000110110000000110011110001110101001110001100001000111221222111212212211122122212112111212222121112212112121112222112121112211111111111111111111", "positions_angstrom": [[10.441, 2.224, 15.235], [3.743, 7.962, 6.348], [9.847, 8.056, 13.087], [6.683, 7.696, 8.243], [10.315, 5.102, 11.037], [1.313, 7.929, 9.629], [6.189, 8.325, 11.434], [2.703, 5.614, 9.408], [7.82, 4.75, 7.401], [2.595, 2.684, 7.677], [5.491, 1.182, 6.514], [3.547, 0.293, 13.47], [4.075, 5.557, 12.642], [5.768, 1.542, 13.312], [5.981, 9.539, 10.378], [7.615, 5.301, 8.919], [2.109, 6.927, 8.657], [10.08, 1.79, 8.514], [6.32, 6.896, 10.646], [6.416, 6.373, 9.127], [4.412, 10.348, 8.476], [3.906, 3.559, 7.996], [4.159, 0.345, 6.94], [7.495, 8.703, 12.286], [5.035, 8.032, 12.54], [9.396, 4.462, 7.238], [3.629, 2.849, 12.558], [4.493, 0.986, 10.972], [6.806, 7.455, 6.631], [1.114, 6.364, 7.525], [6.284, 1.548, 9.011], [2.072, 2.208, 9.114], [2.573, 7.153, 5.496], [4.028, 4.717, 9.117], [5.128, 5.672, 8.464], [0.125, 3.822, 10.117], [10.184, 7.861, 9.685], [6.64, 1.864, 7.445], [7.368, 5.939, 6.376], [1.224, 2.28, 16.22], [0.212, 0.916, 12.57], [9.323, 4.971, 12.376], [9.04, 9.118, 12.201], [9.496, 8.738, 6.703], [3.752, 9.564, 6.048], [1.523, 3.654, 7.004], [4.326, 1.352, 12.548], [0.552, 2.302, 9.715], [4.578, 4.118, 10.481], [0.493, 5.216, 5.308], [6.038, 3.798, 12.653], [6.892, 3.44, 7.168], [0.3, 2.126, 13.645], [9.544, 8.254, 8.264], [1.056, 6.641, 5.933], [9.854, 6.332, 10.097], [9.599, 8.949, 10.695], [0.466, 1.438, 11.061], [3.296, 7.754, 7.912], [2.926, 1.389, 6.787], [8.011, 1.134, 7.048], [9.266, 0.166, 12.605], [4.545, 4.128, 12.083], [10.473, 7.84, 5.751], [5.292, 7.533, 6.015], [9.605, 1.288, 7.02], [10.063, 10.273, 6.638], [5.324, 0.376, 9.721], [0.107, 3.94, 6.3], [7.954, 8.522, 6.161], [10.096, 2.412, 5.911], [4.693, 6.78, 13.523], [3.331, 2.374, 19.614], [8.531, 9.406, 19.25], [1.916, 4.022, 21.875], [8.636, 0.521, 23.257], [7.083, 2.654, 18.139], [4.635, 7.527, 21.682], [3.389, 0.523, 23.266], [6.05, 2.273, 22.156], [6.136, 0.693, 18.199], [1.066, 9.008, 16.571], [1.879, 1.885, 18.072], [9.887, 4.025, 21.671], [7.636, 4.484, 16.593], [9.886, 0.524, 21.675], [4.685, 2.276, 23.633], [5.735, 7.762, 17.807], [4.635, 0.527, 21.679], [0.803, 5.773, 22.157], [3.452, 5.698, 19.52], [8.03, 6.736, 19.21], [7.916, 9.921, 16.479], [9.884, 7.524, 21.672], [1.916, 7.525, 21.877], [5.64, 3.292, 14.932], [9.934, 2.276, 23.631], [7.494, 9.274, 23.681], [7.493, 5.769, 23.686], [6.902, 9.336, 18.059], [6.05, 9.273, 22.159], [0.568, 0.192, 17.894], [1.598, 4.046, 18.402], [2.243, 2.274, 23.692], [9.749, 7.68, 19.602], [9.918, 0.421, 19.532], [2.868, 7.937, 18.709], [2.244, 9.274, 23.691], [0.475, 9.262, 20.151], [3.388, 7.523, 23.268], [7.165, 0.523, 21.865], [4.635, 4.031, 21.681], [1.915, 0.523, 21.878], [5.538, 9.31, 19.95], [0.802, 2.273, 22.16], [5.889, 2.385, 20.013], [5.754, 4.919, 15.951], [6.02, 5.7, 19.953], [9.934, 9.27, 23.631], [8.639, 7.52, 23.258], [10.116, 3.928, 19.316], [7.492, 2.271, 23.68], [4.602, 0.71, 19.501], [4.592, 7.483, 19.411], [0.802, 9.272, 22.16], [1.865, 6.157, 18.237], [7.166, 4.023, 21.866], [7.917, 4.37, 19.305], [3.276, 0.455, 18.073], [0.667, 2.126, 19.899], [7.162, 7.521, 21.873], [3.388, 4.023, 23.268], [9.934, 5.771, 23.628], [8.638, 4.021, 23.256], [0.31, 7.564, 17.986], [7.696, 1.793, 16.49], [4.685, 5.774, 23.643], [2.128, 9.872, 15.158], [2.242, 5.774, 23.688], [4.435, 3.984, 19.584], [9.479, 3.535, 15.366], [0.4, 5.841, 19.926], [4.687, 9.276, 23.637], [6.048, 5.771, 22.164], [10.395, 5.555, 13.059], [10.144, 7.52, 14.302], [5.888, 6.238, 14.48], [2.051, 7.136, 16.356], [10.387, 6.157, 14.294], [10.21, 8.291, 15.41], [1.315, 10.307, 12.964], [8.993, 4.234, 16.434], [3.186, 6.69, 15.723], [2.335, 10.311, 13.887], [7.352, 5.597, 19.445], [0.965, 5.567, 12.157], [5.905, 2.865, 13.668], [3.848, 5.696, 16.406], [8.85, 2.098, 19.004], [5.376, 3.841, 17.816], [9.619, 0.823, 15.554], [9.812, 4.57, 17.467], [8.383, 0.672, 16.147], [3.51, 7.259, 14.534]]}, "structure_after_r2SCAN": {"cell_angstrom": [10.5, 10.5, 29.0], "elements": "Si Si O O Si O Si O Si Si O O O O O O Si O O Si O O Si O O O O O Si O O O O Si O O Si Si O O Si O Si Si O O Si Si O O O O O O Si O O O O O O O Si O O Si O Si Si O O Si O O O Hf Hf O Hf Hf O Hf Hf O O O O O O Hf O O O O O O O O O Hf Hf O O O Hf Hf O O O Hf O O O O Hf O Hf O O Hf Hf O Hf Hf Hf Hf O O O O O Hf O Hf O O O O O Hf O O O Hf B B O O O O O B B B B O B O O O O O B O", "tags": "10101111000111100010000110110000000110011110001110101001110001100001000111221222111212212211122122212112111212222121112212112121112222112121112211111111111111111111", "positions_angstrom": [[10.542, 2.266, 15.129], [3.743, 7.962, 6.348], [9.845, 8.033, 13.067], [6.683, 7.696, 8.243], [10.32, 5.092, 11.046], [1.314, 7.93, 9.63], [6.212, 8.347, 11.406], [2.704, 5.613, 9.412], [7.82, 4.75, 7.401], [2.595, 2.684, 7.677], [5.491, 1.182, 6.514], [3.622, 0.301, 13.448], [4.096, 5.569, 12.593], [5.828, 1.567, 13.277], [6.024, 9.551, 10.346], [7.615, 5.301, 8.919], [2.109, 6.927, 8.657], [10.08, 1.79, 8.514], [6.345, 6.906, 10.645], [6.416, 6.373, 9.127], [4.412, 10.348, 8.476], [3.906, 3.559, 7.996], [4.159, 0.345, 6.94], [7.498, 8.732, 12.288], [5.028, 8.072, 12.483], [9.396, 4.462, 7.238], [3.68, 2.858, 12.566], [4.515, 0.985, 10.96], [6.806, 7.455, 6.631], [1.114, 6.364, 7.525], [6.284, 1.548, 9.011], [2.072, 2.208, 9.114], [2.573, 7.153, 5.496], [4.028, 4.717, 9.117], [5.128, 5.672, 8.464], [0.121, 3.787, 10.163], [10.187, 7.85, 9.678], [6.64, 1.864, 7.445], [7.368, 5.939, 6.376], [1.322, 2.343, 16.114], [0.278, 0.875, 12.528], [9.334, 4.992, 12.391], [9.05, 9.111, 12.195], [9.496, 8.738, 6.703], [3.752, 9.564, 6.048], [1.523, 3.654, 7.004], [4.383, 1.366, 12.528], [0.557, 2.283, 9.711], [4.595, 4.099, 10.464], [0.493, 5.216, 5.308], [6.075, 3.822, 12.617], [6.892, 3.44, 7.168], [0.406, 2.126, 13.552], [9.544, 8.254, 8.264], [1.056, 6.641, 5.933], [9.871, 6.316, 10.094], [9.592, 8.934, 10.69], [0.495, 1.353, 11.01], [3.296, 7.754, 7.912], [2.926, 1.389, 6.787], [8.011, 1.134, 7.048], [9.328, 0.145, 12.619], [4.579, 4.135, 12.06], [10.473, 7.84, 5.751], [5.292, 7.533, 6.015], [9.605, 1.288, 7.02], [10.063, 10.273, 6.638], [5.337, 0.378, 9.706], [0.107, 3.94, 6.3], [7.954, 8.522, 6.161], [10.096, 2.412, 5.911], [4.71, 6.809, 13.447], [3.424, 2.44, 19.505], [8.617, 9.484, 19.11], [1.99, 4.087, 21.774], [8.71, 0.586, 23.156], [7.174, 2.701, 18.057], [4.708, 7.592, 21.58], [3.463, 0.588, 23.165], [6.124, 2.338, 22.055], [6.238, 0.753, 18.107], [1.174, 9.032, 16.529], [1.977, 1.944, 17.959], [9.961, 4.09, 21.569], [7.74, 4.588, 16.442], [9.96, 0.589, 21.573], [4.759, 2.342, 23.532], [5.801, 7.824, 17.691], [4.709, 0.592, 21.577], [0.877, 5.838, 22.055], [3.538, 5.776, 19.44], [8.083, 6.833, 19.079], [7.98, 9.983, 16.346], [9.958, 7.59, 21.57], [1.989, 7.59, 21.775], [5.747, 3.317, 14.906], [10.007, 2.341, 23.53], [7.567, 9.339, 23.579], [7.567, 5.834, 23.584], [6.986, 9.392, 17.92], [6.124, 9.338, 22.057], [0.669, 0.266, 17.812], [1.702, 4.117, 18.322], [2.317, 2.339, 23.591], [9.81, 7.746, 19.508], [10.006, 0.486, 19.43], [2.954, 8.016, 18.577], [2.318, 9.339, 23.59], [0.546, 9.322, 20.053], [3.462, 7.588, 23.167], [7.239, 0.588, 21.764], [4.709, 4.096, 21.58], [1.989, 0.588, 21.777], [5.622, 9.374, 19.844], [0.876, 2.338, 22.059], [5.969, 2.455, 19.92], [5.844, 4.978, 15.866], [6.106, 5.769, 19.852], [10.008, 9.335, 23.53], [8.713, 7.585, 23.156], [10.189, 3.977, 19.224], [7.566, 2.336, 23.578], [4.693, 0.774, 19.392], [4.668, 7.56, 19.297], [0.876, 9.338, 22.058], [1.946, 6.199, 18.166], [7.239, 4.088, 21.765], [8.015, 4.462, 19.214], [3.38, 0.517, 17.967], [0.757, 2.185, 19.791], [7.236, 7.586, 21.772], [3.462, 4.088, 23.166], [10.008, 5.836, 23.527], [8.712, 4.086, 23.154], [0.378, 7.599, 17.913], [7.829, 1.859, 16.428], [4.759, 5.839, 23.541], [2.229, 9.89, 15.133], [2.316, 5.839, 23.586], [4.51, 4.054, 19.481], [9.566, 3.569, 15.221], [0.461, 5.897, 19.839], [4.761, 9.341, 23.536], [6.122, 5.836, 22.063], [10.419, 5.57, 13.062], [10.197, 7.538, 14.28], [5.919, 6.279, 14.389], [2.092, 7.13, 16.279], [10.432, 6.176, 14.298], [10.313, 8.349, 15.361], [1.392, 10.283, 12.94], [9.078, 4.26, 16.296], [3.228, 6.696, 15.644], [2.419, 10.311, 13.852], [7.432, 5.679, 19.328], [0.982, 5.566, 12.151], [5.971, 2.888, 13.633], [3.915, 5.723, 16.331], [8.902, 2.156, 18.979], [5.491, 3.915, 17.737], [9.725, 0.871, 15.479], [9.899, 4.504, 17.358], [8.484, 0.73, 16.048], [3.529, 7.276, 14.461]]}, "notes_on_the_results": {"known_limit": "The melt's height was fixed by an assumed volume for each oxide, mostly near its crystal's, so the added thickness largely repeats that input, and says little about which volumes suit a glass. Also, the blank's own HfO₂ opens about two Si–O–Si bridges a cell, and leaves about four more oxygens on one Si, so a gain in bridges against the blank needn't mean that a layer makes any. "}, "run_times": ["melt and quench of 2 cells with the learned potential PET-MAD, 64 runs (164 atoms): 2,351 to 4,803 s each on 4 vCPUs (AMD EPYC, Intel Xeon).", "r²SCAN relaxation, 128 runs (164 atoms): 96 to 655 s each on 16 vCPUs (AMD EPYC, Intel Xeon).", "HSE06 single point, 4 runs (164 atoms): 414 to 902 s each on 16 vCPUs (AMD EPYC, Intel Xeon)."]}